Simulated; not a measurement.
{"material": "amorphous Si₅₄Al₂₆K₂₀ oxide", "family": "silicate glasses and oxynitrides", "design": {"base": "Si", "second": "Al", "second_percent": 26, "third": "K", "third_percent": 20, "fourth": null, "fourth_percent": 0, "nitrogen": 0}, "nominal_atomic_percent": {"Al": 10.12, "K": 7.78, "O": 61.09, "Si": 21.01}, "method": "One cell of this glass, which learned potentials quenched from the melt and DFT then relaxed. One cell's values scatter about the glass's. Springs kept the hot anions from pairing. So fast a quench leaves more disorder than a real glass has, and the composition may really crystallise or unmix. VASP then calculated the cells in r²SCAN+rVV10 at one k-point, without spin. A cell counts as relaxed if no force is over 0.15 eV/Å. A learned potential proposes how the ions follow a strain or a field, and directions in which it slides are pinned. That can leave one cell's modulus a fifth too high. The moduli are Voigt's averages, an upper bound. Neighbours are counted within 1.32 times the cation's usual distance to its three nearest anions, and their means are over the cations. The mean bond length averages each kind of bond's median. The formation energy is from the elements' crystals and molecules, whose runs had their own cutoff and k-meshes, with no correction. The electrons' responses are plain r²SCAN's. The spectrum is of independent electrons on a finer mesh, with the empty bands raised by HSE06's shift. Tauc's line is fitted where α is 30,000 to 200,000 per cm, and no gap is given where it ends well below the cells' lowest transitions. The index is at 633 nm, from ε∞ in a finite field, with that spectrum's dispersion.", "check_against_measurements": {"summary": "Against measurements on dense films and bulk glasses of oxides and oxynitrides, this method's mean error, and its root-mean-square error in a change, were: density 1% low and 5% (45 cases); Young's modulus 18% low and 21% (29 cases); index 1% high and 3% (34 cases); dielectric constant κ 3% low and 37% (76 cases); Tauc gap 13% low and 23% (31 cases, and 1 with no value). Over amorphous materials of all sorts, they were 1% high and 2% for 50 bond lengths, and 1% high and 13% for 53 coordination numbers. No formation energy or thermal conductivity was compared.", "properties": {"density": {"bar": "met", "least_change_taken_as_resolved": "12%"}, "Young's modulus": {"bar": "missed, with an error in a change of 21% (23% among films), against a bar of 11% and 64% for predicting no change", "least_change_taken_as_resolved": "26%"}, "refractive index": {"bar": "missed, with an error in a change of 4.1% among films, against a bar of 3.5% and 19% for predicting no change", "least_change_taken_as_resolved": "7%"}, "dielectric constant κ": {"bar": "missed, with an error in a change of 37% (45% among films), against a bar of 15% and 90% for predicting no change", "least_change_taken_as_resolved": "57%"}, "Tauc gap": {"bar": "missed, with an error in a change of 23%, against a bar of 9% and 39% for predicting no change", "least_change_taken_as_resolved": "26%"}, "mean bond length": {"bar": "missed, with an error in a change of 2.7% among films, against a bar of 2% and 22% for predicting no change", "least_change_taken_as_resolved": "4%"}, "mean coordination number": {"bar": "missed, with an error in a change of 13% (15% among films), against a bar of 10% and 69% for predicting no change", "least_change_taken_as_resolved": "17%"}}}, "atoms_in_the_cell": {"Al": 10, "K": 8, "O": 61, "Si": 21}, "density_g_per_cm3": 2.47, "youngs_modulus_gpa": 55.296, "mean_coordination": 4.641, "mean_bond_length_angstrom": 2.033, "formation_energy_ev_per_atom": -2.964, "static_dielectric_constant": 5.839, "refractive_index": 1.52, "tauc_gap_ev": 6.362, "bulk_modulus_gpa": 43.773, "shear_modulus_gpa": 21.441, "electronic_dielectric_constant": 2.282, "hse06_gap_between_levels_at_gamma_ev": 5.173, "failures": [], "structure_from_the_learned_potential": {"cubic_cell_side_angstrom": 11.343, "positions_angstrom": {"Al": [[8.828, 5.181, 8.443], [8.687, 1.542, 0.962], [2.264, 4.571, 6.547], [10.226, 4.343, 11.283], [2.236, 0.424, 6.338], [5.295, 5.352, 6.059], [9.55, 10.385, 10.444], [10.927, 1.403, 10.819], [5.838, 0.814, 11.206], [4.058, 2.548, 5.064]], "K": [[6.951, 1.046, 3.826], [3.169, 2.996, 9.84], [1.869, 6.097, 1.498], [5.859, 8.663, 0.915], [2.909, 10.87, 9.931], [7.638, 7.402, 4.405], [11.182, 6.395, 4.479], [0.716, 9.568, 1.623]], "O": [[0.793, 1.347, 0.795], [8.988, 4.58, 4.209], [10.669, 0.118, 9.479], [6.702, 4.435, 5.593], [5.593, 10.684, 10.211], [3.937, 4.072, 5.983], [9.477, 4.959, 1.627], [3.252, 6.17, 10.359], [10.381, 4.503, 9.382], [2.547, 10.659, 5.02], [5.677, 6.457, 7.347], [2.36, 6.753, 3.862], [9.917, 6.286, 11.086], [9.619, 2.633, 11.221], [1.494, 4.049, 8.019], [7.055, 4.727, 2.557], [7.248, 4.213, 11.322], [3.647, 0.378, 7.398], [9.77, 0.188, 0.437], [11.037, 1.864, 5.104], [5.277, 5.846, 0.744], [5.279, 3.323, 1.334], [0.933, 0.15, 7.385], [2.773, 6.152, 6.934], [10.376, 7.101, 8.53], [4.178, 8.797, 3.77], [3.362, 8.33, 5.959], [2.676, 8.213, 8.625], [5.578, 7.248, 9.91], [0.815, 7.915, 6.723], [8.081, 10.435, 9.606], [0.917, 7.098, 10.3], [2.813, 8.673, 11.279], [9.099, 5.014, 6.735], [10.519, 9.537, 7.893], [5.143, 10.392, 5.658], [0.449, 4.026, 0.719], [2.309, 1.962, 5.374], [6.463, 8.872, 8.243], [4.342, 0.989, 0.842], [9.7, 0.449, 6.905], [7.14, 0.801, 0.988], [8.694, 2.547, 2.448], [6.001, 2.144, 10.058], [0.968, 2.751, 3.056], [4.962, 6.423, 4.698], [10.587, 2.805, 7.472], [7.712, 3.843, 8.788], [10.842, 7.275, 2.05], [1.133, 4.208, 5.257], [7.865, 6.587, 8.844], [6.324, 0.059, 7.786], [0.583, 2.389, 9.724], [5.304, 1.62, 5.832], [2.769, 3.065, 1.266], [10.295, 8.843, 10.691], [4.2, 2.186, 3.371], [5.258, 4.589, 9.729], [8.105, 7.343, 1.66], [9.609, 7.844, 5.98], [8.557, 2.553, 5.771]], "Si": [[10.554, 8.079, 7.181], [4.122, 2.302, 1.764], [6.227, 4.588, 1.193], [0.126, 3.464, 8.64], [5.139, 0.316, 6.75], [9.519, 6.73, 1.398], [2.337, 7.65, 7.143], [6.616, 3.613, 9.898], [0.974, 2.739, 4.652], [3.812, 9.707, 5.072], [10.811, 11.098, 7.876], [3.688, 7.314, 4.401], [6.623, 10.315, 8.989], [10.687, 7.404, 10.106], [8.274, 4.183, 5.665], [2.454, 7.624, 10.172], [6.463, 7.257, 8.5], [1.17, 2.773, 1.432], [8.572, 4.123, 2.715], [4.847, 5.958, 10.495], [9.942, 1.93, 6.313]]}}, "structure_relaxed_by_dft": {"cubic_cell_side_angstrom": 11.303, "positions_angstrom": {"Al": [[8.862, 5.231, 8.412], [8.653, 1.505, 0.974], [2.253, 4.56, 6.524], [10.172, 4.304, 11.241], [2.229, 0.433, 6.338], [5.274, 5.346, 6.033], [9.502, 10.324, 10.435], [10.894, 1.367, 10.799], [5.822, 0.814, 11.161], [4.037, 2.556, 5.034]], "K": [[6.904, 1.015, 3.804], [3.224, 2.93, 9.749], [1.889, 6.054, 1.475], [5.83, 8.665, 0.902], [2.844, 10.854, 9.93], [7.581, 7.316, 4.37], [11.129, 6.369, 4.442], [0.696, 9.551, 1.662]], "O": [[0.797, 1.315, 0.812], [8.984, 4.553, 4.202], [10.633, 0.087, 9.476], [6.706, 4.468, 5.587], [5.551, 10.662, 10.159], [3.921, 4.079, 5.943], [9.429, 4.935, 1.616], [3.24, 6.151, 10.287], [10.383, 4.477, 9.362], [2.541, 10.64, 5.014], [5.626, 6.454, 7.323], [2.332, 6.755, 3.834], [9.86, 6.234, 11.025], [9.573, 2.591, 11.179], [1.519, 3.998, 7.995], [7.024, 4.716, 2.578], [7.246, 4.238, 11.294], [3.645, 0.405, 7.391], [9.739, 0.153, 0.472], [10.986, 1.838, 5.09], [5.235, 5.83, 0.749], [5.281, 3.306, 1.325], [0.929, 0.119, 7.378], [2.744, 6.138, 6.926], [10.321, 7.013, 8.468], [4.172, 8.787, 3.745], [3.346, 8.313, 5.931], [2.658, 8.225, 8.59], [5.571, 7.242, 9.883], [0.799, 7.899, 6.684], [8.048, 10.404, 9.58], [0.907, 7.049, 10.222], [2.775, 8.633, 11.259], [9.132, 5.014, 6.711], [10.469, 9.468, 7.894], [5.14, 10.378, 5.647], [0.425, 4.0, 0.73], [2.301, 1.968, 5.379], [6.412, 8.873, 8.189], [4.315, 0.99, 0.815], [9.652, 0.421, 6.904], [7.108, 0.758, 1.0], [8.656, 2.524, 2.443], [6.043, 2.146, 10.031], [0.986, 2.728, 3.055], [4.938, 6.405, 4.666], [10.564, 2.762, 7.47], [7.748, 3.878, 8.764], [10.798, 7.245, 2.012], [1.099, 4.201, 5.253], [7.843, 6.611, 8.79], [6.334, 0.108, 7.757], [0.607, 2.343, 9.712], [5.293, 1.655, 5.811], [2.762, 3.077, 1.235], [10.234, 8.774, 10.642], [4.167, 2.172, 3.35], [5.268, 4.579, 9.687], [8.054, 7.316, 1.617], [9.548, 7.832, 5.928], [8.516, 2.544, 5.782]], "Si": [[10.498, 8.034, 7.136], [4.105, 2.301, 1.743], [6.208, 4.59, 1.2], [0.152, 3.425, 8.628], [5.137, 0.35, 6.73], [9.471, 6.693, 1.368], [2.321, 7.641, 7.112], [6.642, 3.624, 9.861], [0.961, 2.727, 4.65], [3.811, 9.694, 5.053], [10.766, 11.029, 7.871], [3.668, 7.304, 4.371], [6.593, 10.305, 8.945], [10.637, 7.344, 10.048], [8.273, 4.18, 5.665], [2.437, 7.602, 10.124], [6.428, 7.261, 8.457], [1.171, 2.755, 1.431], [8.54, 4.099, 2.717], [4.832, 5.943, 10.451], [9.899, 1.904, 6.311]]}}, "run_times": ["melt and quench on the learned potential PET-MAD-S 1.6 (with VASP's single points, to correct its pressure), 6 runs (100 to 101 atoms): 3,431 to 6,521 s each on 4 vCPUs (AMD EPYC, Intel Xeon).", "r²SCAN+rVV10 relaxation in VASP, 6 runs (100 to 101 atoms): 536 to 1,394 s each on 16 vCPUs (AMD EPYC, Intel Xeon).", "r²SCAN response to a field in VASP, 4 runs (100 to 101 atoms): 1,096 to 2,314 s each on 16 vCPUs (AMD EPYC, Intel Xeon).", "r²SCAN+rVV10 force constants in VASP, 4 runs (100 to 101 atoms): 490 to 852 s each on 16 vCPUs (AMD EPYC, Intel Xeon).", "r²SCAN+rVV10 elastic constants in VASP, 6 runs (100 to 101 atoms): 989 to 1,390 s each on 16 vCPUs (AMD EPYC).", "HSE06 levels in VASP, 4 runs (100 to 101 atoms): 152 to 180 s each on 16 vCPUs (AMD EPYC, Intel Xeon).", "r²SCAN optical spectrum in VASP, 4 runs (100 to 101 atoms): 418 to 823 s each on 16 vCPUs (AMD EPYC, Intel Xeon).", "r²SCAN response to a field in VASP (again, by damped steps, as the Born charges had missed their sum rule) (101 atoms): 1,606 s on 16 vCPUs (Intel Xeon)."]}